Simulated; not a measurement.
{"formula": "InSe", "space_group": "R3m", "property": "core-level binding energy in X-ray photoemission", "of": {"line": "Se 3d5/2"}, "method": {"name": "HSE06 without the valence electrons' spin–orbit coupling, with a core electron taken out of one atom in a supercell of 48 atoms, and the valence electrons relaxed (ΔSCF)", "program": "dft", "known_error": "In our tests without moments, this calculation in HSE06 put 15 measured lines of elements past Ti too low by 0.4 to 2.8 eV, so only differences between one element's crystals should be set against measurements."}, "notes": ["The hole leaves the supercell charged. The DFT code adds 0.25 eV for its periodic images, with the electrons' permittivity of 7.0 to 7.3 that it gives in r²SCAN.", "Counted from the valence band's top, an energy tells as much of that top as of the atom's charge, and a spectrum that is counted from the Fermi level would lie higher.", "The sites of Se are numbered as the structure lists them, and a value without a site is the mean over its atoms.", "The energies are the calculation's own, with no measured line to set their scale. In the supercell, the DFT code's search for a lower state of the electrons was off. Satellites, vibrations and surfaces are left out."], "caution": "The crystal's structure or ground state is in some doubt; see the notes after the results.", "structure": {"cell": {"a": 4.019, "c": 25.252}, "sites": [["In", "3a", 0, 0, 0], ["In", "3a", 0, 0, 0.1103], ["Se", "3a", 0, 0, 0.2832], ["Se", "3a", 0, 0, 0.4938]], "relaxed_in": "r²SCAN+rVV10", "starting_structure": "a calculated one from the Materials Project"}, "values": {"binding_energy_from_the_valence_band_top_eV": 53.06, "binding_energy_from_the_valence_band_top_by_site_eV": {"Se1": 53.07, "Se2": 53.06}, "counted_from": "the valence band's top"}, "ground_state": {"method": "r²SCAN+rVV10", "program": "dft", "energy_above_hull_meV_per_atom": 0, "magnetic_order": "none"}, "notes_on_the_results": {"notes": ["The same calculation in plain r²SCAN gives a mean of 54.25 eV. Part of that difference is the core's own, and alike in all of the element's crystals.", "The remaining notes are on the crystal's structure and ground state.", "At its size, the gap in r²SCAN+rVV10 is typically 20 to 40% too narrow, by our tests, and can be under half the real one."]}, "run_times": {"this_property": ["HSE06 single point (4 atoms, 96 k-points): 21 s on 16 vCPUs (AMD EPYC).", "r²SCAN DFPT permittivity and Born charges with their ground state (4 atoms, 338 k-points, further k-points of its own for the field's response): 17 s on 16 vCPUs (AMD EPYC).", "pydefect, image-charge correction: 2 s on 4 vCPUs (AMD EPYC).", "HSE06 ΔSCF core-level binding energy from a ground state and a spin-polarised core-hole run, 2 runs (48 atoms, 8 k-points): 75 to 79 min each on 32 vCPUs (Intel Xeon).", "r²SCAN+rVV10 single point (4 atoms, 96 k-points): 7 s on 4 vCPUs (AMD EPYC).", "r²SCAN single point (4 atoms, 96 k-points): 9 s on 4 vCPUs (AMD EPYC).", "r²SCAN ΔSCF core-level binding energy from a ground state and a spin-polarised core-hole run, 2 runs (48 atoms, 8 k-points): 2.3 to 2.8 min each on 16 vCPUs (AMD EPYC).", "Together these used 84 vCPU-hours."]}}